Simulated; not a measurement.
{"formula": "InSe", "space_group": "P-6m2", "property": "core-level shift in X-ray photoemission", "of": {"line": "In 3d", "reference": "indium, in space group 139"}, "method": {"name": "r²SCAN without spin–orbit coupling, with a core electron taken out of one atom in a supercell of 72 atoms, and the valence electrons relaxed (ΔSCF). Our own script subtracts the reference crystal's result", "program": "VASP 6.6.1, with our DFT code and pydefect 0.10.1 for a charged supercell's images", "known_error": "In our tests on 31 lines of mostly covalent crystals with a gap and no oxygen or halogen, it missed the measured shifts by 0.3 eV on average, usually too high, and by about 0.9 in diamond, AlN and ZnS, while in ionic oxides most shifts were about 1 eV too high."}, "notes": ["The hole leaves the supercell charged. The screening part includes a correction of +0.21 eV for its periodic images, with the electrons' permittivity of 7.0 to 7.3 that our DFT code gives in r²SCAN.", "Counted from the valence band's top, as the known error's measurements of such crystals are too, a shift tells as much of that top as of the atom's charge. Counted from the Fermi level, as most spectra are, the line would lie higher by up to that top's real distance from the conduction band. The top is r²SCAN's, whose error differs between kinds of state, so a small shift between two crystals with unlike tops may be the functional's.", "The sites of In are numbered as the structure lists them, and a value without a site is the mean over its atoms.", "A positive shift is a higher binding energy than the reference's. The initial-state part is from the level's depth in the ground state, and the screening part is positive where the hole is screened less well than in the reference. Satellites, vibrations and surfaces are left out.", "The level's depth is from the crystal's own cell, and the screening part from two runs of the supercell with the same settings, with the hole and without. There the hole's atom is a species of its own, and the others may have softer PAW files.", "The reference was calculated at its measured structure."], "caution": "The crystal's structure or ground state is in some doubt; see the notes after the results.", "structure": {"cell": {"a": 4.019, "c": 16.836}, "sites": [["In", "2g", 0, 0, 0.0827], ["In", "2h", "1/3", "2/3", 0.4173], ["Se", "2g", 0, 0, 0.342], ["Se", "2i", "2/3", "1/3", 0.158]], "relaxed_in": "r²SCAN+rVV10", "starting_structure": "a calculated one from the Materials Project"}, "values": {"binding_energy_from_the_valence_band_top_eV": 444.45, "binding_energy_shift_eV": 0.55, "initial_state_part_eV": -0.23, "screening_part_eV": 0.78, "binding_energy_from_the_valence_band_top_by_site_eV": {"In1": 444.45, "In2": 444.45}, "binding_energy_shift_by_site_eV": {"In1": 0.55, "In2": 0.55}, "initial_state_part_by_site_eV": {"In1": -0.22, "In2": -0.23}, "screening_part_by_site_eV": {"In1": 0.78, "In2": 0.78}, "counted_from": "the valence band's top", "reference_counted_from": "the Fermi level"}, "ground_state": {"method": "r²SCAN+rVV10", "program": "our DFT code", "energy_above_hull_meV_per_atom": 0, "magnetic_order": "none"}, "notes_on_the_results": {"notes": ["The remaining notes are on the crystal's structure and ground state.", "At its size, the gap in r²SCAN+rVV10 is typically 20 to 40% too narrow, by our tests, and can be under half the real one."]}, "run_times": {"this_property": ["Our DFT code, r²SCAN DFPT permittivity and Born charges with their ground state (8 atoms, 243 k-points, further k-points of its own for the field's response): 28 s on 16 vCPUs (AMD EPYC).", "pydefect, image-charge correction: 1 s on 4 vCPUs (Intel Xeon).", "Its runs, timed or not, include those on its reference."]}}